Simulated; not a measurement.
{"formula": "LiBiF4", "space_group": "I4_1/a", "property": "surface energy and band edges", "of": {"face": "(1 1 2)", "termination": "F, with 2 F at 0.41 Å beneath it as cut"}, "method": {"name": "r²SCAN on a slab, with HSE06 for the band edges that are marked so", "program": "dft", "known_error": "In our tests on ten faces, ionisation energies were on average 0.4 eV off in HSE06 and 0.8 in r²SCAN, and up to 1.1 and 1.7 too low (MgO), and seven faces' affinities 0.3 and 0.4 eV off on average, and up to 0.9 and 1.2; the surface energy is untested."}, "notes": ["The band edges are the crystal's own, and leave out the face's states in the gap.", "The cut breaks 8.0 Bi–F (2.34 to 2.40 Å) and 4.0 Li–F (1.89 Å) bonds per nm², for the two new faces together.", "The slab is bare and stoichiometric. A learned potential (PET-OMat) chose its cut and starting positions, from which r²SCAN relaxed it, with its middle held. A reconstruction may have been missed.", "The remaining notes are on the crystal's structure and ground state.", "Without spin–orbit coupling, the gap in r²SCAN of a compound of Pb, Bi or Po can be far wider than the real one, as it is in PbTe and Bi₂Te₃.", "With spin–orbit coupling a gap in r²SCAN is usually too narrow, so it needn't be nearer the real one than the gap without."], "caution": "The crystal's structure or ground state is in some doubt; see the notes after the results.", "structure": {"origin_choice": 2, "cell": {"a": 5.264, "c": 11.239}, "sites": [["Li", "4a", 0, 0.25, 0.125], ["Bi", "4b", 0, 0.25, 0.625], ["F", "16f", 0.158, 0.0243, 0.795]], "relaxed_in": "r²SCAN", "starting_structure": "a measured one from the Crystallography Open Database", "slab": {"atoms": 72, "thickness_A": 18.6, "surface_cell": {"a": 6.74, "b": 7.45, "gamma": 90.0}}}, "values": {"surface_energy_J_per_m2": 0.46, "ionisation_energy_eV": 7.86, "electron_affinity_eV": 2.45, "ionisation_energy_hse06_eV": 8.49, "electron_affinity_hse06_eV": 2.22, "gap_at_face_eV": 5.02, "filled_surface_states_above_valence_top_eV": 0.12, "empty_surface_states_below_conduction_bottom_eV": 0.27, "tensile_surface_stress_averaged_over_directions_N_per_m": 0.6, "outer_atoms_move_out_from_slab_middle_A": {"F": -0.07}}, "ground_state": {"method": "r²SCAN", "program": "dft", "energy_above_hull_meV_per_atom": 0, "magnetic_order": "none"}, "notes_on_the_results": {"notes": ["The values leave out spin–orbit coupling, which takes the crystal's gap from 5.40 to 4.55 eV, and can move both band edges.", "The remaining notes are on the crystal's structure and ground state.", "Learned potentials relaxed some other structures of this formula and put them higher, and DFT didn't calculate them, so one may still be lower."]}, "run_times": {"this_property": ["The learned potential PET-OMat, first guess at the structure, which DFT may not use (12 atoms): 8 s on 4 vCPUs (Intel Xeon).", "The learned potential PET-OMat, screening and relaxations of candidate slabs, 3 runs (at most 128 atoms): from 27 s (1 face) to 5.4 min (12 faces) on 16 vCPUs, summing to 6.8 min.", "r²SCAN relaxation in a fixed cell, 6 runs (cell with vacuum): from 10 s (24 atoms, 16 k-points, 6 steps) to 50 s (60 atoms, 12 k-points, 7 steps) on 16 vCPUs (Intel Xeon), summing to 3.1 min.", "r²SCAN single point, 5 runs (cell with vacuum): from 12 s (36 atoms, 12 k-points) to 25 s (72 atoms, 9 k-points) on 16 vCPUs (Intel Xeon), summing to 90 s.", "r²SCAN single point, 7 runs: from 8 s (12 atoms, 72 k-points) to 23 s (24 atoms, 16 k-points, cell with vacuum) on 4 vCPUs (Intel Xeon), summing to 1.7 min.", "r²SCAN single point with band energies, 3 runs (cell with vacuum): from 29 s (36 atoms, 16 k-points, bands at 38 k-points) to 65 s (72 atoms, 9 k-points, bands at 20 k-points) on 16 vCPUs (Intel Xeon), summing to 2.3 min.", "r²SCAN single point with band energies, 2 runs (12 atoms, bands at 1 k-point): 5 s (32 k-points) and 5 s (4×4×4 k-mesh) on 4 vCPUs (Intel Xeon).", "HSE06 single point with band energies (12 atoms, 32 k-points, bands at 2 k-points): 12 s on 16 vCPUs (Intel Xeon).", "HSE06 single point, 3 runs (cell with vacuum): from 24 s (24 atoms, 9 k-points) to 67 s (36 atoms, 6 k-points) on 16 vCPUs (Intel Xeon), summing to 2.5 min.", "Together these used 4.5 vCPU-hours.", "These runs were for 3 cuts of its faces together."]}}